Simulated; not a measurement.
{"formula": "CoHPO4·H2O", "space_group": "R-3", "property": "magnetic ordering temperature, exchange couplings and magnons", "method": {"name": "r²SCAN+U (U = 2.3 eV on Co) fit to collinear orders' energies, with a classical Monte Carlo", "program": "The DFT code and UppASD 6.0.2", "known_error": "On oxides and fluorides with a U it was mostly too low, and came within a quarter of the measured ordering temperature for 7 of 9 in our first test but only 1 of 11 in a second, where it gave 0.1 to 2 times the measured one, and it was far too high for a ferromagnetic iodide."}, "notes": ["These values belong to the calculated collinear order, which may well not be the real one, and another order would have others.", "The couplings are from the energies of collinear orders, with the relaxed crystal held. 18 runs were made, in cells of up to 120 atoms. The k-meshes have 12 to 27 points.", "The model leaves out anisotropy, which can hold a collinear order against a small gain.", "The Curie–Weiss temperature is much rougher than an ordering temperature, and can have the wrong sign where couplings compete.", "A coupling's neighbours are the number of such pairs that an atom of its first site has, on average.", "With the same couplings, quantum spins S would have mean-field and Curie–Weiss temperatures (S + 1)/S times as large as these classical ones.", "With a U the couplings and magnons may still be too strong. Classical spins order too low, which can hide that in the temperature.", "The remaining notes are on the crystal's structure and ground state.", "In our tests on oxides, the gap in r²SCAN with a U missed measured ones by 0.5 eV on average, and was about as often too wide as too narrow.", "r²SCAN+U can choose the wrong magnetic order, or give one to a crystal that really has none."], "caution": "Some of these results are doubtful; see the notes after them.", "values": {"curie_temperature_K": null, "mean_field_temperature_K": null, "curie_weiss_temperature_K": -7.0, "model_keeps_the_order": false, "magnon_bandwidth_meV": null, "mean_spins_with_what_they_induce_μB": {"Co": 3.0}, "chief_couplings": [{"pair": "Co–Co", "distance_Å": 3.2, "neighbours": 2, "spins": "67% opposed", "J_meV": -0.34}, {"pair": "Co–Co", "distance_Å": 4.82, "neighbours": 1, "spins": "parallel", "J_meV": 0.12}, {"pair": "Co–Co", "distance_Å": 4.97, "neighbours": 1, "spins": "parallel", "J_meV": -0.06}, {"pair": "Co–Co", "distance_Å": 5.12, "neighbours": 2, "spins": "67% opposed", "J_meV": -0.05}, {"pair": "Co–Co", "distance_Å": 5.49, "neighbours": 2, "spins": "67% opposed", "J_meV": 0.03}, {"pair": "Co–Co", "distance_Å": 5.79, "neighbours": 2, "spins": "67% opposed", "J_meV": -0.14}, {"pair": "Co–Co", "distance_Å": 6.41, "neighbours": 2, "spins": "67% opposed", "J_meV": -0.07}, {"pair": "Co–Co", "distance_Å": 6.46, "neighbours": 2, "spins": "67% opposed", "J_meV": -0.36}, {"pair": "Co–Co", "distance_Å": 7.31, "neighbours": 2, "spins": "67% opposed", "J_meV": 0.0}]}, "structure": {"cell": {"a": 15.901, "c": 7.727}, "sites": [["Co", "18f", 0.0127, 0.2714, 0.188], ["H", "18f", 0.041, 0.8676, 0.3424], ["H", "18f", 0.0423, 0.8863, 1.006], ["H", "18f", 0.0374, 0.9038, 0.8131], ["P", "18f", 0.0682, 0.4937, 0.2449], ["O", "18f", 0.0001, 0.8576, 0.9056], ["O", "18f", 0.0043, 0.3861, 0.2911], ["O", "18f", 0.0246, 0.5543, 0.3092], ["O", "18f", 0.0308, 0.1646, 0.6803], ["O", "18f", 0.0837, 0.2416, 0.3856]], "relaxed_in": "r²SCAN+U (U = 2.3 eV on Co)", "starting_structure": "a measured one from the Crystallography Open Database"}, "ground_state": {"method": "r²SCAN+U", "program": "dft", "energy_above_hull_meV_per_atom": 0, "magnetic_order": "ferrimagnetic", "kind_of_order_is_decided_in_this_method": false}, "notes_on_the_results": {"notes": ["They are fitted to E = −Σ J e·e over pairs of unit vectors, so a positive J favours parallel spins. There are 10 couplings, out to 7.3 Å, which take in those of longer bonds. Of the couplings, 1 is too small to tell from none, and taken as none. The fit misses the energies by 0.00 meV per spin, where those energies span 1.4 meV per spin. One of the orders lies 0.14 meV per spin below the calculated order.", "All of one atom's couplings add up to: Co +0.68 meV. In such a sum each counts as positive where it favours this order. In the model, parallel spins lie 1.2 meV per spin above this order, with the structure held.", "Cooled in UppASD, the model ends in a spiral or canted state, 0.18 meV per spin below this order. That gain is 34.2% of the cooled state's energy. In that state the Co–Co pairs at 3.20 Å that are parallel in this order have a mean cosine of −0.63, and the Co–Co pairs at 6.46 Å that are parallel in this order have a mean cosine of −0.88.", "In a classical Monte Carlo (UppASD) the cooled state orders at 0.98 K, against 4.0 K in mean field. Since that state isn't the collinear order that was calculated, neither of its temperatures is given as a value. In a ferrimagnet the Curie–Weiss temperature describes only the susceptibility far above the transition, and says little about the transition itself.", "The remaining notes are on the crystal's structure and ground state.", "The magnetic order is undecided, since the lowest states are too close to rank with confidence.", "The gap depends on the order: in r²SCAN+U and on the same k-points, another state, with opposed spins and no net moment, has a gap that is 0.09 eV wider."]}, "run_times": {"this_property": ["r²SCAN+U single point, 18 runs (spin-polarised): from 17 s (60 atoms, 3×3×3 k-mesh) to 79 s (120 atoms, 3×3×3 k-mesh) on 16 vCPUs (AMD EPYC), summing to 14 min.", "UppASD, classical Heisenberg Monte Carlo temperature scan with the model's ground state (6 spins and 48 couplings per cell, supercells of some thousands of spins): 43 s on 16 vCPUs (AMD EPYC).", "Together these used 3.8 vCPU-hours."]}}